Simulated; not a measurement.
{"series": "AlN with n Zn on cation sites and n O on anion sites, in a cell of 48 formula units, stress-free", "what_changes": "the number n", "about": "These values are gathered from the members' own records, and the series may have further members that aren't given here. A pair of members is compared in the methods that have both. The methods disagree on it if two put it in opposite orders, each by more than any stated margin, and it's otherwise too close to tell if one is within that margin. Signs are counted likewise. A percentage is null where the mean size is within the margin. Agreement between methods doesn't show that they're right.", "quantities": [{"quantity": "the rock salt phase's energy over the wurtzite phase's, in meV per formula unit", "methods_and_checks": ["DFT, from structures that the learned potential PET-MAD proposed. Each semilocal functional has its own relaxations, and any other method is a single point on those of r²SCAN+rVV10. Rock salt's cations are always quasi-random. The nearest checks against measurements follow, for r²SCAN+rVV10. The dopant's share past which rock salt is lower than wurtzite, against where it first appears in films: 33% off on 4 values (mark 25%). This missed our marks. It's 49% against 35 to 40% in AlScN, 37% against 58% in ZnMgO, and 19% against 30% in AlCrN."], "members": [{"member": "n = 0 (Al48N48)", "r²SCAN+rVV10": 300.9, "r²SCAN": 342.2, "PBEsol": 208.7, "LDA": 194.0, "HSE06": 290.4, "RPA@r²SCAN": 313.4}, {"member": "n = 1 (Al47ZnN47O)", "r²SCAN+rVV10": 309.9, "r²SCAN": 351.5, "PBEsol": 219.9, "LDA": 205.6, "HSE06": 301.4}, {"member": "n = 2 (Al46Zn2N46O2)", "r²SCAN+rVV10": 316.1, "r²SCAN": 357.9, "PBEsol": 228.6, "LDA": 214.6, "HSE06": 309.6}, {"member": "n = 4 (Al44Zn4N44O4)", "r²SCAN+rVV10": 326.0, "r²SCAN": 368.2, "PBEsol": 243.2, "LDA": 229.7, "HSE06": 323.5}], "agreement": {"margin": 2.0, "all methods": {"on_each_member's_sign": {"agree": 4, "disagree": 0}, "on_each_pair's_order": {"agree": 6, "disagree": 0}}, "r²SCAN against r²SCAN+rVV10": {"on_each_member's_sign": {"agree": 4, "disagree": 0}, "on_each_pair's_order": {"agree": 6, "disagree": 0}, "mean_difference": 41.7, "mean_absolute_difference_as_percent_of_the_mean_size": 13.3, "mean_absolute_difference_in_changes_between_members_as_percent_of_their_mean_size": 3.6}, "PBEsol against r²SCAN+rVV10": {"on_each_member's_sign": {"agree": 4, "disagree": 0}, "on_each_pair's_order": {"agree": 6, "disagree": 0}, "mean_difference": -88.1, "mean_absolute_difference_as_percent_of_the_mean_size": 28.1, "mean_absolute_difference_in_changes_between_members_as_percent_of_their_mean_size": 37.7}, "LDA against r²SCAN+rVV10": {"on_each_member's_sign": {"agree": 4, "disagree": 0}, "on_each_pair's_order": {"agree": 6, "disagree": 0}, "mean_difference": -102.0, "mean_absolute_difference_as_percent_of_the_mean_size": 32.6, "mean_absolute_difference_in_changes_between_members_as_percent_of_their_mean_size": 42.5}, "HSE06 against r²SCAN+rVV10": {"on_each_member's_sign": {"agree": 4, "disagree": 0}, "on_each_pair's_order": {"agree": 6, "disagree": 0}, "mean_difference": -7.0, "mean_absolute_difference_as_percent_of_the_mean_size": 2.2, "mean_absolute_difference_in_changes_between_members_as_percent_of_their_mean_size": 31.9}}}, {"quantity": "the wurtzite phase's gap, in eV", "methods_and_checks": ["DFT, from structures that the learned potential PET-MAD proposed. Each semilocal functional has its own relaxations, and any other method is a single point on those of r²SCAN+rVV10. The gap counts a defect's level. The nearest checks against measurements follow. The HSE06 gap, against AlScN, AlBN, AlYN and ZnMgO films: 12% off on 13 values (mark 10%); the changes are 39% off; 7 of 8 go the right way. This missed our marks."], "members": [{"member": "n = 0 (Al48N48)", "r²SCAN+rVV10": 4.89, "r²SCAN": 4.9, "PBEsol": 4.11, "LDA": 4.42, "HSE06": 5.63, "G₀W₀@r²SCAN": 6.42}, {"member": "n = 1 (Al47ZnN47O)", "r²SCAN+rVV10": 4.55, "r²SCAN": 4.56, "PBEsol": 3.83, "LDA": 4.11, "HSE06": 5.35}, {"member": "n = 2 (Al46Zn2N46O2)", "r²SCAN+rVV10": 4.38, "r²SCAN": 4.4, "PBEsol": 3.68, "LDA": 3.95, "HSE06": 5.19}, {"member": "n = 4 (Al44Zn4N44O4)", "r²SCAN+rVV10": 4.04, "r²SCAN": 4.05, "PBEsol": 3.38, "LDA": 3.62, "HSE06": 4.88}], "agreement": {"margin": 0.03, "all methods": {"on_each_member's_sign": {"agree": 4, "disagree": 0}, "on_each_pair's_order": {"agree": 6, "disagree": 0}}, "r²SCAN against r²SCAN+rVV10": {"on_each_member's_sign": {"agree": 4, "disagree": 0}, "on_each_pair's_order": {"agree": 6, "disagree": 0}, "mean_difference": 0.0125, "mean_absolute_difference_as_percent_of_the_mean_size": 0.3, "mean_absolute_difference_in_changes_between_members_as_percent_of_their_mean_size": 1.1}, "PBEsol against r²SCAN+rVV10": {"on_each_member's_sign": {"agree": 4, "disagree": 0}, "on_each_pair's_order": {"agree": 6, "disagree": 0}, "mean_difference": -0.715, "mean_absolute_difference_as_percent_of_the_mean_size": 16.0, "mean_absolute_difference_in_changes_between_members_as_percent_of_their_mean_size": 14.0}, "LDA against r²SCAN+rVV10": {"on_each_member's_sign": {"agree": 4, "disagree": 0}, "on_each_pair's_order": {"agree": 6, "disagree": 0}, "mean_difference": -0.44, "mean_absolute_difference_as_percent_of_the_mean_size": 9.9, "mean_absolute_difference_in_changes_between_members_as_percent_of_their_mean_size": 5.9}, "HSE06 against r²SCAN+rVV10": {"on_each_member's_sign": {"agree": 4, "disagree": 0}, "on_each_pair's_order": {"agree": 6, "disagree": 0}, "mean_difference": 0.798, "mean_absolute_difference_as_percent_of_the_mean_size": 17.9, "mean_absolute_difference_in_changes_between_members_as_percent_of_their_mean_size": 11.4}}}, {"quantity": "the barrier to uniform reversal by the layered hexagonal structure, in meV per formula unit", "methods_and_checks": ["DFT, from structures that the learned potential PET-MAD proposed. Each semilocal functional has its own relaxations, and any other method is a single point on those of r²SCAN+rVV10. A barrier is its top over the starting state, so it leaves out the larger climb from any lower structure on the way. Barriers have no measured values. The nearest checks against measurements follow, for r²SCAN+rVV10. The steepest slope of a uniform reversal's energy against its polarisation, in stress-free cells, against alloy films' coercive fields: 4.0 times as large on 9 values (mark 50%). This missed our marks. In clamped AlScN it's 6 times. Films switch by nuclei and moving walls. That slope's relative changes, against those of coercive fields: the changes are 39% off; 12 of 14 go the right way. This met our marks."], "members": [{"member": "n = 0 (Al48N48)", "r²SCAN+rVV10": 226.2, "r²SCAN": 234.8, "PBEsol": 194.5, "LDA": 194.1, "HSE06": 223.6, "RPA@r²SCAN": 243.0}, {"member": "n = 1 (Al47ZnN47O)", "r²SCAN+rVV10": 225.8, "r²SCAN": 234.6, "PBEsol": 194.7, "LDA": 194.2, "HSE06": 223.4}, {"member": "n = 2 (Al46Zn2N46O2)", "r²SCAN+rVV10": 224.8, "r²SCAN": 233.8, "PBEsol": 194.3, "LDA": 193.7, "HSE06": 222.5}, {"member": "n = 4 (Al44Zn4N44O4)", "r²SCAN+rVV10": 225.7, "r²SCAN": 235.1, "PBEsol": 195.8, "LDA": 195.0, "HSE06": 223.7}], "agreement": {"margin": 2.0, "all methods": {"on_each_member's_sign": {"agree": 4, "disagree": 0}, "on_each_pair's_order": {"agree": 0, "disagree": 0, "too_close_to_tell": 6}}, "r²SCAN against r²SCAN+rVV10": {"on_each_member's_sign": {"agree": 4, "disagree": 0}, "on_each_pair's_order": {"agree": 0, "disagree": 0, "too_close_to_tell": 6}, "mean_difference": 8.95, "mean_absolute_difference_as_percent_of_the_mean_size": 4.0, "mean_absolute_difference_in_changes_between_members_as_percent_of_their_mean_size": null}, "PBEsol against r²SCAN+rVV10": {"on_each_member's_sign": {"agree": 4, "disagree": 0}, "on_each_pair's_order": {"agree": 0, "disagree": 0, "too_close_to_tell": 6}, "mean_difference": -30.8, "mean_absolute_difference_as_percent_of_the_mean_size": 13.7, "mean_absolute_difference_in_changes_between_members_as_percent_of_their_mean_size": null}, "LDA against r²SCAN+rVV10": {"on_each_member's_sign": {"agree": 4, "disagree": 0}, "on_each_pair's_order": {"agree": 0, "disagree": 0, "too_close_to_tell": 6}, "mean_difference": -31.4, "mean_absolute_difference_as_percent_of_the_mean_size": 13.9, "mean_absolute_difference_in_changes_between_members_as_percent_of_their_mean_size": null}, "HSE06 against r²SCAN+rVV10": {"on_each_member's_sign": {"agree": 4, "disagree": 0}, "on_each_pair's_order": {"agree": 0, "disagree": 0, "too_close_to_tell": 6}, "mean_difference": -2.33, "mean_absolute_difference_as_percent_of_the_mean_size": 1.0, "mean_absolute_difference_in_changes_between_members_as_percent_of_their_mean_size": null}}}, {"quantity": "the barrier on the lowest free path found, in meV per formula unit", "methods_and_checks": ["DFT, from structures that the learned potential PET-MAD proposed. Each semilocal functional has its own relaxations, and any other method is a single point on those of r²SCAN+rVV10. A barrier is its top over the starting state, so it leaves out the larger climb from any lower structure on the way. On a free path the rows of atoms needn't reverse in step, so its barrier depends on the cell's size. The main method is r²SCAN+rVV10. The other methods have only the saddle that is highest in the main one. Barriers have no measured values. The nearest checks against measurements follow, for r²SCAN+rVV10. The steepest slope of a uniform reversal's energy against its polarisation, in stress-free cells, against alloy films' coercive fields: 4.0 times as large on 9 values (mark 50%). This missed our marks. In clamped AlScN it's 6 times. Films switch by nuclei and moving walls. That slope's relative changes, against those of coercive fields: the changes are 39% off; 12 of 14 go the right way. This met our marks."], "members": [{"member": "n = 0 (Al48N48)", "r²SCAN+rVV10": 95.0, "r²SCAN": 91.4, "PBEsol": 92.5, "LDA": 96.0, "HSE06": 92.0}, {"member": "n = 1 (Al47ZnN47O)", "r²SCAN+rVV10": 91.9, "r²SCAN": 88.2, "PBEsol": 89.6, "LDA": 93.2, "HSE06": 88.5}, {"member": "n = 2 (Al46Zn2N46O2)", "r²SCAN+rVV10": 90.2, "r²SCAN": 86.5, "PBEsol": 88.2, "LDA": 91.8, "HSE06": 86.8}, {"member": "n = 4 (Al44Zn4N44O4)", "r²SCAN+rVV10": 89.5, "r²SCAN": 85.8, "PBEsol": 86.9, "LDA": 90.8, "HSE06": 85.4}], "agreement": {"margin": 2.0, "all methods": {"on_each_member's_sign": {"agree": 4, "disagree": 0}, "on_each_pair's_order": {"agree": 4, "disagree": 0, "too_close_to_tell": 2}}, "r²SCAN against r²SCAN+rVV10": {"on_each_member's_sign": {"agree": 4, "disagree": 0}, "on_each_pair's_order": {"agree": 4, "disagree": 0, "too_close_to_tell": 2}, "mean_difference": -3.68, "mean_absolute_difference_as_percent_of_the_mean_size": 4.0, "mean_absolute_difference_in_changes_between_members_as_percent_of_their_mean_size": 1.6}, "PBEsol against r²SCAN+rVV10": {"on_each_member's_sign": {"agree": 4, "disagree": 0}, "on_each_pair's_order": {"agree": 4, "disagree": 0, "too_close_to_tell": 2}, "mean_difference": -2.35, "mean_absolute_difference_as_percent_of_the_mean_size": 2.6, "mean_absolute_difference_in_changes_between_members_as_percent_of_their_mean_size": 11.0}, "LDA against r²SCAN+rVV10": {"on_each_member's_sign": {"agree": 4, "disagree": 0}, "on_each_pair's_order": {"agree": 4, "disagree": 0, "too_close_to_tell": 2}, "mean_difference": 1.3, "mean_absolute_difference_as_percent_of_the_mean_size": 1.4, "mean_absolute_difference_in_changes_between_members_as_percent_of_their_mean_size": 9.9}, "HSE06 against r²SCAN+rVV10": {"on_each_member's_sign": {"agree": 4, "disagree": 0}, "on_each_pair's_order": {"agree": 4, "disagree": 0, "too_close_to_tell": 2}, "mean_difference": -3.48, "mean_absolute_difference_as_percent_of_the_mean_size": 3.8, "mean_absolute_difference_in_changes_between_members_as_percent_of_their_mean_size": 18.1}}}, {"quantity": "the polarisation that reverses by the layered hexagonal structure, in μC/cm²", "methods_and_checks": ["DFT, from structures that the learned potential PET-MAD proposed. Each semilocal functional has its own relaxations, and any other method is a single point on those of r²SCAN+rVV10. The nearest checks against measurements follow, for r²SCAN+rVV10. The polarisation, against the remanent one of AlScN, AlBN, AlYN, AlGdN, GaScN and ZnMgO films: 7% off on 15 values (mark 10%); the changes are 37% off; 6 of 6 go the right way. This met our marks."], "members": [{"member": "n = 0 (Al48N48)", "r²SCAN+rVV10": 135.0, "r²SCAN": 134.7, "PBEsol": 133.8, "LDA": 136.0}, {"member": "n = 1 (Al47ZnN47O)", "r²SCAN+rVV10": 134.1, "r²SCAN": 133.8, "PBEsol": 133.0, "LDA": 135.2}, {"member": "n = 2 (Al46Zn2N46O2)", "r²SCAN+rVV10": 133.1, "r²SCAN": 132.9, "PBEsol": 132.1, "LDA": 134.3}, {"member": "n = 4 (Al44Zn4N44O4)", "r²SCAN+rVV10": 131.1, "r²SCAN": 130.8, "PBEsol": 130.1, "LDA": 132.4}], "agreement": {"margin": 0.3, "all methods": {"on_each_member's_sign": {"agree": 4, "disagree": 0}, "on_each_pair's_order": {"agree": 6, "disagree": 0}}, "r²SCAN against r²SCAN+rVV10": {"on_each_member's_sign": {"agree": 4, "disagree": 0}, "on_each_pair's_order": {"agree": 6, "disagree": 0}, "mean_difference": -0.275, "mean_absolute_difference_as_percent_of_the_mean_size": 0.2, "mean_absolute_difference_in_changes_between_members_as_percent_of_their_mean_size": 2.4}, "PBEsol against r²SCAN+rVV10": {"on_each_member's_sign": {"agree": 4, "disagree": 0}, "on_each_pair's_order": {"agree": 6, "disagree": 0}, "mean_difference": -1.07, "mean_absolute_difference_as_percent_of_the_mean_size": 0.8, "mean_absolute_difference_in_changes_between_members_as_percent_of_their_mean_size": 5.5}, "LDA against r²SCAN+rVV10": {"on_each_member's_sign": {"agree": 4, "disagree": 0}, "on_each_pair's_order": {"agree": 6, "disagree": 0}, "mean_difference": 1.15, "mean_absolute_difference_as_percent_of_the_mean_size": 0.9, "mean_absolute_difference_in_changes_between_members_as_percent_of_their_mean_size": 7.9}}}]}